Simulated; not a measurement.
{"formula": "Ti2CN", "space_group": "P4/mmm", "property": "dilute substitutional solute", "of": {"solute": "Sr", "on_the_site_of": "Ti"}, "method": {"name": "r²SCAN supercell, relaxed in a fixed cell and corrected for its strain", "program": "dft", "known_error": "In pure non-magnetic metals, plain r²SCAN missed 22 measured heats of solution by 0.13 eV on average and up to 0.5, 32 changes of volume by 0.6 Å³ and up to 3.8, with transition metals' the worst, and 18 bindings with a vacancy by 0.07 eV and up to 0.2, and all three heats at saturation were 0.3 to 0.7 eV too high; no compound was checked."}, "notes": ["One atom of Sr took the place of one of Ti in a supercell of 72 atoms that repeats every 9.6 Å, and the atoms were relaxed in the fixed cell. Each of two unlike sites was calculated.", "No site between the atoms was calculated. Each relaxation kept its starting symmetry, so a lower form with less would have been missed. Zero-point motion and the entropy of vibrations are left out.", "An element's sites are numbered in the order in which the structure lists them."], "caution": "Some of these results are doubtful; see the notes after them.", "structure": {"cell": {"a": 3.025, "c": 4.275}, "sites": [["Ti", "1a", 0, 0, 0], ["Ti", "1d", 0.5, 0.5, 0.5], ["C", "1b", 0, 0, 0.5], ["N", "1c", 0.5, 0.5, 0]], "relaxed_in": "r²SCAN", "starting_structure": "an ordered model of a disordered alloy, made by putting other elements into a structure from the Materials Project or the Crystallography Open Database and relaxing it with the learned potential PET-OMat"}, "values": {"replaces": "Ti", "site": ["Ti", "1a", 0, 0, 0], "heat_of_solution_from_its_element_eV": 3.72, "chemical_potential_of_the_replaced_atom_for_that_heat_from_its_element_eV": -2.06, "heat_of_solution_at_saturation_eV": 4.32, "change_of_volume_Å3_per_solute_atom": 13.6}, "ground_state": {"method": "r²SCAN", "program": "dft", "energy_above_hull_meV_per_atom": 6, "magnetic_order": "none"}, "notes_on_the_results": {"notes": ["Its heat of solution on Ti1 is 3.72 eV, counted from fcc Sr (space group Fm-3m, ferromagnetic in r²SCAN, unlike the real metal; the moments lower it by about 8 meV per atom). That is for the growth of the host that favours the solute most, with a chemical potential, counted from the element at 0 K, of −2.06 eV for Ti, in equilibrium with elemental C and solid Ti₃CN₂ from Alexandria. It would be 5.30 eV on Ti2. At saturation the heat on Ti1 is 4.32 eV, with chemical potentials, counted from the elements at 0 K, of 0.00 eV for Sr and −1.46 eV for Ti, in equilibrium with solid Ti₃C₂N from Alexandria and solid SrTiN₂ from the Materials Project. That heat depends on how stable solid Ti₃C₂N really is, for which only a predicted structure was used. The higher that is, the less dissolves there. The other elements' sites weren't calculated, and may be cheaper.", "Relaxing moves the nearest atoms: 2 C by 0.19 Å outwards on average; 4 N by 0.19 Å outwards on average. By the cell's stress and the host's bulk modulus, each atom of Sr would swell the crystal by 13.6 Å³, or 139% of a mean atom's volume. For the fixed cell's strain, 0.15 eV has been taken off its energy there. For so large a misfit, larger cells changed the heats by up to 0.2 eV in our tests. No moment was put on the solute.", "The remaining notes are on the crystal's structure and ground state.", "The crystal lies 6 meV per atom above another structure of this formula, one from our own calculations in space group I4_1/amd."]}, "run_times": {"this_property": ["Choice of a supercell: 3 s on 16 vCPUs (AMD EPYC).", "r²SCAN single point, 7 runs: from 10 s (4 atoms, 3,888 k-points) to 2.9 min (72 atoms, 6×6×6 k-mesh) on 16 vCPUs (AMD EPYC), summing to 7.7 min.", "r²SCAN relaxation in a fixed cell, 4 runs (72 atoms, 3×3×3 k-mesh): from 30 s (4 steps) to 49 s (7 steps) on 16 vCPUs (AMD EPYC), summing to 2.8 min.", "Together these used 2.8 vCPU-hours.", "Its runs, timed or not, include those on the perfect crystal, but not any shared ones behind its elements' energies and its competing phases."]}}